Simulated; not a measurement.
{"formula": "SmPd2Al3", "space_group": "P6/mmm", "property": "the elastic constants, and the bulk, shear and Young's moduli, in HSE06", "method": {"name": "small strains in HSE06, starting from the crystal as relaxed in HSE06", "program": "dft", "run_in": "HSE06", "as_run": ["The DFT code strained the relaxed crystal in HSE06. Its stresses are corrected for a coarse k-mesh by runs of r²SCAN. r²SCAN has next to no gap there, so a second coarse mesh checks that correction."], "in_general": "The crystal is relaxed in HSE06, with D3 dispersion if its ground state is in HSE06+D3 or has layers, chains or molecules, and strained slightly along each independent direction, in its magnetic order. Each cell's atoms are relaxed on a coarse k-mesh, and r²SCAN's change of stress on a fine one corrects for that, except in magnetic, correlated or nearly gapless insulators. The moduli are Hill's means at 0 K. The DFT code relaxes the crystal and each strained cell's atoms, and gives the stresses. Our own scripts combine them and fit the constants.", "caveats": ["Those differ slightly, which adds to the error of any difference between the runs, and can by itself fail a check.", "Our PAW files hold the 4f electrons of Sm in the core, as those of a trivalent ion, so its 4f moments and levels are left out unless a method treats that shell by name."]}, "values": {"bulk_modulus_in_HSE06_in_GPa": 118, "shear_modulus_in_HSE06_in_GPa": 65, "Young's_modulus_in_HSE06_in_GPa": 164}, "structure": {"cell": {"a": 5.428, "c": 4.189}, "sites": [["Sm", "1a", 0, 0, 0], ["Pd", "2c", "1/3", "2/3", 0], ["Al", "3g", 0.5, 0, 0.5]], "relaxed_in": "HSE06", "starting_structure": "a measured one from the Crystallography Open Database"}, "notes_on_the_results": {"notes": ["The DFT code strained the relaxed crystal in HSE06. Its stresses are corrected for a coarse k-mesh by runs of r²SCAN. r²SCAN has next to no gap there, so a second coarse mesh checks that correction.", "Elastic constants in GPa (atoms relaxed under strains of about 2%, x along a and y in the plane of a and b): C₁₁ = 186, C₁₂ = 69.9, C₁₃ = 78.9, C₃₃ = 242, C₄₄ = 69.0.", "A polycrystal, by Hill's mean: bulk modulus 118 GPa, shear modulus 64.7 GPa, Young's modulus 164 GPa, Poisson's ratio 0.27.", "With 189 k-points on the coarse mesh in place of 150, the bulk and shear moduli are 118 and 65.2 GPa, and single strains' stiffnesses move by up to 3%.", "Held at HSE06's lattice and not its own, and with its atoms relaxed, r²SCAN gives a bulk modulus of 120 GPa and a shear modulus of 65.3 GPa."], "on_the_method": {"caveats": ["With 189 k-points on the coarse mesh in place of 150, the bulk and shear moduli are 118 and 65.2 GPa, and single strains' stiffnesses move by up to 3%."]}}, "run_times": {"this_calculation": ["r²SCAN relaxation in a fixed cell for the elastic constants, 5 runs (6 atoms, 2,704 k-points): from 8 s (1 step) to 44 s (3 steps) on 16 vCPUs, summing to 1.9 min.", "HSE06 relaxation in a fixed cell for the elastic constants, 4 runs (6 atoms, 150 k-points): from 22 s (1 step) to 78 s (2 steps) on 16 vCPUs (AMD EPYC), summing to 3.0 min.", "r²SCAN single point for the elastic constants, 8 runs (6 atoms): from 5 s (150 k-points) to 7 s (189 k-points) on 4 vCPUs (AMD EPYC), summing to 46 s.", "r²SCAN single point for the elastic constants, 2 runs (6 atoms, 2,704 k-points): 14 to 15 s each on 4 vCPUs (AMD EPYC).", "r²SCAN single point for the elastic constants, 2 runs (6 atoms, 2,704 k-points): 11 to 25 s each on 16 vCPUs.", "HSE06 single point for the elastic constants, 4 runs (6 atoms, 189 k-points): 18 to 48 s each on 16 vCPUs (AMD EPYC), summing to 2.0 min.", "Together these used 2.1 vCPU-hours."]}}